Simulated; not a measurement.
{"formula": "Ca2Pd5Au5", "space_group": "Pmmm", "property": "Bader charges", "method": {"name": "r²SCAN, with Bader's analysis of the density", "program": "our DFT code", "known_error": "In our tests on over 100 crystals, our DFT code's and VASP's mean charges of an element differed by 0.01 e in the median, and by about 0.3 e at most, in perchlorates, where our DFT code's match a calculation with all the electrons."}, "notes": ["Sites are numbered by element in the order of the structure's list, and are given only where an element's atoms differ by 0.05 e or more.", "A Bader charge is not an oxidation state: in a salt it's usually smaller, and in an alloy it also counts how the atoms share the space.", "Our own script averages the atoms' charges, and gives any maximum of the density on a bond between two like atoms of a non-metal or metalloid to those atoms.", "Electrons between the atoms, as in an electride, count as an atom's unless the density has a maximum there.", "The values leave out spin–orbit coupling."], "values": {"mean_charges_e": {"Ca": 1.52, "Pd": -0.2, "Au": -0.41}, "charges_of_unlike_sites_e": {"Au1": -0.34, "Au2": -0.46, "Au3": -0.41}, "mean_basin_volumes_Å3": {"Ca": 14.2, "Pd": 19.3, "Au": 21.2}}, "structure": {"cell": {"a": 4.514, "b": 5.418, "c": 9.44}, "sites": [["Ca", "1a", 0, 0, 0], ["Ca", "1g", 0, 0.5, 0.5], ["Pd", "1d", 0.5, 0, 0.5], ["Pd", "4v", 0.5, 0.2494, 0.2518], ["Au", "1f", 0.5, 0.5, 0], ["Au", "2q", 0, 0, 0.3336], ["Au", "2r", 0, 0.5, 0.1745]], "relaxed_in": "r²SCAN", "starting_structure": "a calculated one from the Alexandria database"}, "ground_state": {"method": "r²SCAN", "program": "our DFT code", "energy_above_hull_meV_per_atom": 0, "magnetic_order": "none"}, "run_times": {"this_property": ["Our DFT code, r²SCAN single point with Bader charges (12 atoms, 392 k-points): 13 s on 16 vCPUs (AMD EPYC)."]}}